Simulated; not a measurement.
{"formula": "NiPtCuSn", "space_group": "F-43m", "property": "orbital make-up of the electronic states", "method": {"name": "r²SCAN, with Löwdin's projections of the states", "program": "our DFT code", "known_error": "In our tests on 61 crystals, our DFT code and VASP agreed within 0.05 eV on a centre and 1 point on a share nine times in ten, but another choice of orbitals often changes a share by 10 to 60% of itself, and typically moves a centre by 0.1 eV, or by 0.3 for an early metal's d and 0.7 for a metal's p."}, "notes": ["Our DFT code projects the states on free atoms' orbitals, made orthogonal by Löwdin's method, and our own script averages over energy, so counts and shares are approximate.", "A shell's centre is the mean energy of the middle 80% of its filled states, over all its element's atoms, and its marks are the means around their 10% and 90% points. Its count includes its share of the bonds, so a formally empty shell has one too.", "Energies are from the Fermi level, and states are counted down to −12 eV, or −17 for Sn 5s and Sn 5p. A shell may have gaps between its marks, so its centre is a mean and needn't be a level. Weight in a distant band can pull a mark far out, and the centre too.", "Densities of states are of both spins, and are converged to about 5%, except beside narrow peaks and in dips. Those at the Fermi level are averaged over about 0.1 eV, so beside a steep edge they take in its tail.", "The rest of the states lies in shells that aren't named, such as most elements' outer s, or in no orbital, as between the atoms. Most metals' empty p shells aren't projected on, so their neighbours' counts and shares take in part of that weight.", "These states are calculated without spin–orbit coupling, which would split Pt 5d and Sn 5p."], "values": {"filled_shells": {"Ni 3d": {"electrons_per_atom": 9.0, "centre_eV": -1.56, "lower_mark_eV": -3.2, "upper_mark_eV": -0.7}, "Pt 5d": {"electrons_per_atom": 9.2, "centre_eV": -3.97, "lower_mark_eV": -5.8, "upper_mark_eV": -1.6}, "Cu 3d": {"electrons_per_atom": 9.8, "centre_eV": -2.82, "lower_mark_eV": -4.4, "upper_mark_eV": -1.6}, "Sn 5s": {"electrons_per_atom": 1.4, "centre_eV": -8.91, "lower_mark_eV": -10.7, "upper_mark_eV": -3.5}, "Sn 5p": {"electrons_per_atom": 3.0, "centre_eV": -4.64, "lower_mark_eV": -7.1, "upper_mark_eV": -1.2}}, "states_at_the_fermi_level_per_eV_per_atom": 0.47, "mean_states_per_eV_per_atom_in_ranges_from_the_fermi_level": {"−1.5 to 0 eV": 1.21, "−0.3 to 0 eV": 0.54, "0 to 0.3 eV": 0.42, "0 to 1.5 eV": 0.32}, "shares_at_the_fermi_level_percent": {"Ni 3d": 39, "Sn 5p": 20, "Pt 5d": 16, "Cu 3d": 6, "Sn 5s": 3, "the rest": 15}, "states_at_the_fermi_level_per_eV_per_atom_of_its_element": {"Ni 3d": 0.73, "Pt 5d": 0.3, "Cu 3d": 0.12, "Sn 5s": 0.061, "Sn 5p": 0.38}}, "structure": {"cell": {"a": 6.139}, "sites": [["Ni", "4a", 0, 0, 0], ["Pt", "4b", 0.5, 0.5, 0.5], ["Cu", "4c", 0.25, 0.25, 0.25], ["Sn", "4d", 0.75, 0.75, 0.75]], "relaxed_in": "r²SCAN", "starting_structure": "a calculated one from the Open Quantum Materials Database"}, "ground_state": {"method": "r²SCAN", "program": "our DFT code", "energy_above_hull_meV_per_atom": 114, "magnetic_order": "none"}, "notes_on_the_results": {"notes": ["Within 1.5 eV of the Fermi level the density of states, per eV and atom and averaged over about 0.1 eV, is highest (2.94) at −1.20 eV. It stays above half of that from −1.48 to −0.98 eV. Within 1.5 eV of the Fermi level it is lowest (0.24) at the upper end of that range."]}, "run_times": {"this_property": ["Our DFT code, r²SCAN single point with density of states (4 atoms, 10×10×10 k-mesh, 19×19×19 k-mesh for the density of states): 38 s on 4 vCPUs (Intel Xeon)."]}}